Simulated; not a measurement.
{"formula": "GaZrBr5", "space_group": "C2/c", "property": "effective masses", "method": {"name": "r²SCAN+rVV10 without spin–orbit coupling or phonons, as the bare bands' conductivity masses, averaged over each edge's carriers at 300 K", "program": "The DFT code and BoltzTraP2 26.3.1", "known_error": "In our tests against HSE06 with spin–orbit coupling, r²SCAN's mean masses were 8% off for the electrons of 12 semiconductors and 13% off for the holes of nine, which were mostly too light."}, "notes": ["A carrier's mass is the harmonic mean over directions.", "The distance to the next band is the least at one k-point, among the states within 0.1 eV of the edge.", "Values are capped at 50 mₑ. A heavier mass is only rough, and the interpolation's noise can make it far too light.", "Coordinates of k are in the reciprocal axes of the conventional cell.", "The remaining notes are on the crystal's structure and ground state.", "The gap of a halide in r²SCAN+rVV10 is typically 25 to 35% too narrow, by our tests."], "structure": {"cell": {"a": 14.664, "b": 7.518, "c": 10.081, "beta": 112.76}, "sites": [["Ga", "4e", 0, 0.419, 0.25], ["Zr", "4a", 0, 0, 0], ["Br", "4e", 0, 0.8672, 0.25], ["Br", "8f", 0.1303, 0.2381, 0.512], ["Br", "8f", 0.137, 0.2271, 0.1398]], "relaxed_in": "r²SCAN+rVV10", "starting_structure": "a calculated one from the Alexandria database"}, "values": {"electron_mass_mₑ": 1.3, "electron_masses_by_direction_mₑ": {"along c": 0.5, "along b": 3.4, "normal to the bc plane": 15}, "electron_density_of_states_mass_mₑ": 2.3, "effective_density_of_conduction_states_at_300_K_per_cm3": 8.5e+19, "conduction_bottom_at": "zone-boundary point k = (1, 0, 0)", "distance_to_the_next_conduction_band_eV": 0.03, "hole_mass_mₑ": 2.0, "hole_masses_by_direction_mₑ": {"along c": 0.84, "along b": 3.4, "normal to the bc plane": "over 50"}, "hole_density_of_states_mass_mₑ": 4.9, "effective_density_of_valence_states_at_300_K_per_cm3": 2.7e+20, "valence_top_at": "zone-boundary point k = (0.5, 0.5, 0)", "distance_to_the_next_valence_band_eV": 0.47}, "ground_state": {"method": "r²SCAN+rVV10", "program": "dft", "energy_above_hull_meV_per_atom": 101, "magnetic_order": "none"}, "notes_on_the_results": {"notes": ["The valence band comes within 0.02 eV of its top at the zone-boundary point k = (1, 0, 0) too.", "Holes, whose edge lies at the zone-boundary point k = (0.5, 0.5, 0): 0.84 mₑ along c, 3.38 along b and 56 normal to the bc plane, with a harmonic mean of 2.00. Their band comes within 0.02 eV of that edge at the zone-boundary point k = (1, 0, 0), where the gap counts as direct. Their density-of-states mass, with all bands and valleys, is 4.92 mₑ. At the edge's own wavevector, the next band lies 0.96 eV lower. Among the states within 0.1 eV of the edge, that vertical distance falls to about 0.47 eV."]}, "run_times": {"this_property": ["r²SCAN+rVV10 single point with band energies, 5 runs (14 atoms, 3×3×3 k-mesh): from 6 s (bands at 35 k-points) to 42 s (bands at 320 k-points) on 16 vCPUs (Intel Xeon), summing to 2.2 min.", "BoltzTraP2, band interpolation and Boltzmann transport (14 atoms, 6 bands, 499 irreducible k-points): 5 s on 4 vCPUs (AMD EPYC).", "Together these used 36 vCPU-minutes."]}}